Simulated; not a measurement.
{"formula": "AgCuO2", "space_group": "C2/m", "property": "band gap", "method": {"name": "HSE06, without phonons or spin–orbit coupling, but for the values that name the coupling", "program": "dft", "known_error": "In our one test on a compound with trivalent Cu, Ag or Au, the mixed-valent AgO, HSE06's gap was a few tenths of an eV narrower than the measured one, though it often overstates other metals' gaps between d levels."}, "notes": ["If this gap lies between the filled and the empty d levels of Ag and Cu, HSE06 may overstate it, since in pyrite it sets such levels over 1 eV farther apart than GW does (Zhang and Jiang, 2021, Front. Chem. 9, 747972).", "HSE06's band edges were sought on its k-mesh, at points where the ground state's bands lie at or near their edges, and where its own levels pointed to a narrower gap. So a place that symmetry doesn't fix is usually taken from those bands, and is only rough.", "The change that spin–orbit coupling makes to the gap is from HSE06 made self-consistent with it.", "Coordinates of k are in the reciprocal axes of the conventional cell.", "The remaining notes are on the crystal's structure and ground state.", "A real form can lie above another if it is made at high pressure or temperature. DFT can also misrank two forms, as r²SCAN puts rutile above anatase, and hcp Co above bcc.", "r²SCAN binds monovalent Cu in oxides too weakly against divalent Cu and the metal, by about 0.1 eV for each Cu atom in our test against measurement. So it makes Cu₂O unstable against CuO and Cu, though the real one is stable."], "caution": "The crystal's structure or ground state is in some doubt; see the notes after the results.", "structure": {"cell": {"a": 6.18, "b": 2.781, "c": 5.909, "beta": 108.84}, "sites": [["Ag", "2a", 0, 0, 0], ["Cu", "2d", 0, 0.5, 0.5], ["O", "4i", 0.1324, 0, 0.7047]], "relaxed_in": "r²SCAN", "starting_structure": "a measured one from the Crystallography Open Database"}, "values": {"band_gap_eV": 0.89, "gap_type": "indirect", "valence_top_at": "zone-boundary point k = (0.5, 0.5, −0.5)", "conduction_bottom_at": "near k = (0.47, 0.26, −0.63)", "least_direct_gap_eV": 1.2, "least_direct_gap_at": "near k = (0.04, 0.4, −0.5)", "band_gap_with_spin_orbit_eV": 0.82, "conduction_bottom_with_spin_orbit_at": "near k = (0, 0.3, 0.5)", "least_direct_gap_with_spin_orbit_eV": 1.19}, "ground_state": {"method": "r²SCAN", "program": "dft", "energy_above_hull_meV_per_atom": 28, "band_gap_eV": 0.0, "magnetic_order": "none"}, "notes_on_the_results": {"notes": ["The structure was relaxed as a metal's, since r²SCAN leaves it no gap.", "In hindsight, the test on AgO probably shows no error of HSE06's.", "The remaining notes are on the crystal's structure and ground state.", "The crystal lies 28 meV per atom above another structure of this formula, in space group P6_3/mmc.", "The ground state's bands, in r²SCAN, touch or overlap only slightly, and that functional can close a real gap."]}, "run_times": {"this_property": ["HSE06 single point with band energies (4 atoms, 300 k-points, bands at 6 k-points): 46 s on 16 vCPUs (AMD EPYC).", "HSE06 single point (4 atoms, 300 k-points): 13 s on 16 vCPUs (AMD EPYC).", "r²SCAN+SOC single point with band energies (4 atoms, 576 k-points, with a search for the band edges): 23 s on 16 vCPUs (AMD EPYC).", "HSE06+SOC single point with band energies, 2 runs (4 atoms, 300 k-points): 79 s (bands at 2 k-points) and 1.7 min (bands at 1 k-point) on 16 vCPUs (AMD EPYC).", "Together these used 70 vCPU-minutes."]}}